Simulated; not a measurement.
{"step": "CH3CH(CH3)NC(CH3)NC(CH3)CH3* → CH3CH(CH2)NC(CH3)NC(CH3)CH3* + H*", "face": "NiAl(100)", "about": "Part of a network of reactions for the thermal atomic layer deposition of NiAl on itself. The slab was cut from the crystal at rev-vdW-DF2's lattice (a = 2.881 Å), and is 8.6 Å thick, with its lowest 57% of atoms held and Al outermost. In rev-vdW-DF2 its surface energy is 26% above that of the lowest face that was tried, (110), at chemical potentials midway between those of the film's equilibria with its two neighbouring solids. In rev-vdW-DF2's tests of this slab with Cl, CO and an adatom, a finer k-mesh than the energies' moved an energy of adsorption by up to 0.02 eV (1.4%), a wider cell (where the site was the same) by 0.007 eV (0.4%), and more held layers by 0.03 eV (1.9%), where the percentages are of those energies' mean size.", "method": "Plane-wave PAW DFT in our DFT code. rev-vdW-DF2 made the structures and vibrations, from starts that learned potentials proposed, and r²SCAN+rVV10, optB88-vdW and RPBE are single points on those structures. optB88-vdW is close kin to rev-vdW-DF2, so their agreement shows little, and RPBE has no dispersion, so it binds large fragments too weakly. A star marks what is adsorbed. Each fragment is alone in its cell on a clean face, where a film that grows is crowded and rough. Energies are electronic, with no zero-point energy unless they say so. The slab is Al72Ni54, with its lowest 72 atoms held, in a cell of 1.49 nm² by 27.5 Å, with a dipole correction. Its k-mesh is 2×2 shifted for structures and 3×3 shifted for energies, which are extrapolated from a Gaussian smearing of 0.2 eV. Each energy had a search for lower electronic states. rev-vdW-DF2's also tested for a magnet, and the other methods have spin only where it found one. Wavenumbers are with the slab held still, so by the reduced mass the stretch of a bond to one of its atoms is too low, by up to about half where that atom is much the lighter. Reactants and products are each at their lowest found, and apart, from runs that aren't among those timed here. Free molecules and solids were relaxed in rev-vdW-DF2 too, in cells and meshes of their own, and each method has one cutoff for them and the slab. Atoms count as bonded within 1.22 times the sum of their covalent radii plus 0.1 Å, and hollows of different stacking aren't told apart.", "search": "The learned potential PET-MAD began 18 scans and 40 guesses with the bonds half made, and refined the lowest, which it also tried at 24 other places. Another learned potential climbed from 32 copies of the lowest tops. DFT tried 3 of the lowest paths, and a lower one may exist. Moves between sites and conformers are taken to be faster than the step. One calculator jumped between all these structures, which is the likely cause of any warning on its trajectory's energy.", "known_errors": ["Against 15 barriers of small molecules on Ru, Rh, Ir and NiAl, derived from measurements (three are those of functionals that match molecular beams, one of them RPBE), the mean absolute error was 0.41 eV (46% of the mean size) in rev-vdW-DF2, 0.50 (55%) in r²SCAN+rVV10, 0.35 (39%) in optB88-vdW and 0.16 (18%) in RPBE. On average rev-vdW-DF2 put the 7 from the gas 0.56 eV (77%) too low, the 5 splittings on the surface 0.29 eV (31%) too low and the 3 recombinations 0.28 eV (22%) too high. In rev-vdW-DF2, 29 differences between them of over 0.2 eV (0.87 on average) were 58% off, and 86% had the right sign. So rev-vdW-DF2 missed our pass mark (0.2 eV and 25%, with differences under 50% off and 85% right in sign). RPBE met it. Trends between faces are barely tested. No measured case had a halogen, a precursor or a large ligand, or was on Mo or a silicide.", "A random 162 steps were searched again on PET-MAD alone, about three times as hard and from another seed. In rev-vdW-DF2 its top was over 0.1 eV lower (about 14% of a typical barrier) in 24, and that much higher in 11. Only 10 of the lower ones were converged saddles that lead to the products, and those were at most 0.5 eV lower.", "As a test of the program alone, VASP made r²SCAN+rVV10 single points on the same structures for 1099 steps of smaller fragments without spin. Its barriers differed from our DFT code's by a mean 0.004 eV (0.6% of their mean size), and by at most 0.03."], "outcome": "The top is a saddle that was converged on DFT's forces, with a negative curvature along its mode. DFT relaxations from its two sides gave the structures before and after it. Those could stop at 0.05 eV/Å, so either may be a shelf and no true minimum.", "top_above_the_reactants_eV": {"rev-vdW-DF2": 1.12, "r²SCAN+rVV10": 1.1, "optB88-vdW": 1.18, "RPBE": 1.39, "range": "0.29 eV, 24% of their mean size (0.08 eV without RPBE)"}, "top_above_the_free_molecule_eV": {"rev-vdW-DF2": -2.44, "r²SCAN+rVV10": -2.68, "optB88-vdW": -2.52, "RPBE": -0.38, "range": "2.30 eV, 115% of their mean size (0.24 eV without RPBE)", "signs": "agree"}, "reaction_energy_eV": {"rev-vdW-DF2": -0.58, "r²SCAN+rVV10": -0.68, "optB88-vdW": -0.63, "RPBE": -0.34, "range": "0.34 eV, 61% of their mean size (0.10 eV without RPBE)", "signs": "agree"}, "rates": {"about": "By transition-state theory, at kT/h over the highest in free energy of the top and the two sides, with no tunnelling, diffusion or count of equivalent paths. Where two fragments meet, a constant is per site, and is to be multiplied by both coverages. The adsorbate's atoms vibrate harmonically on a rigid slab, with imaginary modes and those under 50 cm⁻¹ raised to that, which understates the entropy of what is loosely bound.", "°C": [200, 300, 400], "forward": {"rev-vdW-DF2_zero_point_change_to_the_top_eV": -0.19, "rev-vdW-DF2_prefactor_over_the_top_at_300_°C_per_s": "3.6e+11", "log10_rate_constant_per_s": {"rev-vdW-DF2": [1.7, 3.4, 4.6], "r²SCAN+rVV10": [1.8, 3.5, 4.7], "optB88-vdW": [0.9, 2.8, 4.1], "RPBE": [-1.3, 1.0, 2.6], "range": [3.1, 2.5, 2.1], "range_without_RPBE": [0.9, 0.7, 0.6]}}, "backward": {"rev-vdW-DF2_zero_point_change_to_the_top_eV": -0.04, "rev-vdW-DF2_prefactor_over_the_top_at_300_°C_per_s": "4.7e+12", "log10_rate_constant_per_s": {"rev-vdW-DF2": [-4.9, -1.8, 0.3], "r²SCAN+rVV10": [-5.9, -2.6, -0.3], "optB88-vdW": [-6.2, -2.9, -0.5], "RPBE": [-5.3, -2.1, 0.1], "range": [1.3, 1.1, 0.8], "range_without_RPBE": [1.3, 1.1, 0.8]}}, "from_the_gas": {"about": "Of an ideal gas that is trapped at every collision, and then either leaves or takes this step, on 15 sites a nm².", "collisions_per_site_and_s_at_10_Pa": [6800.0, 6200.0, 5700.0], "log10_chance_per_collision": {"rev-vdW-DF2": [0.0, 0.0, 0.0], "r²SCAN+rVV10": [0.0, 0.0, 0.0], "optB88-vdW": [0.0, 0.0, 0.0], "RPBE": [-3.3, -4.2, -4.8], "range": [3.3, 4.2, 4.8], "range_without_RPBE": [0.0, 0.0, 0.0]}}}, "in_rev-vdW-DF2": {"apart": {"CH3CH(CH3)NC(CH3)NC(CH3)CH3*": "C to 1 Al; N to 1 Al (×2)", "CH3CH(CH2)NC(CH3)NC(CH3)CH3*": "C to 1 Al (×2); N to 1 Al (×2)", "H*": "H to 1 Al"}, "along_the_path": {"before": {"eV_against_the_top_on_the_structures_mesh": -0.86, "parting_C19–H20_Å": 1.11, "bonded": "C to 1 Al; N to 1 Al (×2)"}, "top": {"eV_against_the_top_on_the_structures_mesh": 0.0, "parting_C19–H20_Å": 1.47, "bonded": "C to 1 Al (×2); N to 1 Al (×2); H to 2 Al"}, "after": {"eV_against_the_top_on_the_structures_mesh": -1.54, "parting_C19–H20_Å": 3.21, "bonded": "C to 1 Al (×2); N to 1 Al (×2); H to 1 Al"}}, "at_the_top": {"bonds_to_the_slab_Å": {"C5–Al(s)": [2.1], "N10–Al(s)": [1.95], "N16–Al(s)": [1.95], "C19–Al(s)": [2.22], "H20–Al(s)": [1.89, 2.01]}, "own_bonds_Å": {"C1–C5": 1.54, "C5–C6": 1.52, "C5–N10": 1.52, "N10–C11": 1.35, "C11–C12": 1.51, "C11–N16": 1.34, "N16–C17": 1.49, "C17–C19": 1.54, "C17–C23": 1.53}, "bader_charge_e": -2.4, "bader_charges_e": {"C1": 0.0, "C5": -0.25, "C6": 0.01, "N10": -1.36, "C11": 0.98, "C12": 0.02, "N16": -1.35, "C17": 0.34, "C19": -0.44, "C23": 0.01}, "work_function_eV": {"clean": 4.24, "with_it": 3.47}, "largest_move_of_a_slab_atom_Å": 0.15, "wavenumbers_cm-1": "1363i 77 91 106 115 171 186 207 209 220 223 246 272 281 289 307 347 365 382 394 449 479 520 527 570 619 671 764 808 842 880 902 908 949 970 975 1001 1014 1035 1076 1104 1111 1121 1129 1163 1239 1297 1325 1334 1340 1350 1358 1358 1383 1395 1400 1417 1419 1422 1427 1441 1451 1462 2710 2879 2880 2924 2929 2940 2942 2946 2953 2956 2973 2989 3004 3012 3086", "structure_Å": "C1 0.00 0.00 2.87; H2 0.72 0.76 2.52; H3 -0.11 0.12 3.96; H4 0.48 -0.98 2.72; C5 -1.32 0.05 2.09; C6 -2.35 -0.84 2.79; H7 -2.02 -1.89 2.79; H8 -3.34 -0.79 2.31; H9 -2.49 -0.55 3.85; N10 -1.86 1.44 1.82; C11 -1.37 2.46 2.56; C12 -1.35 2.32 4.07; H13 -0.33 2.35 4.49; H14 -1.91 3.15 4.52; H15 -1.83 1.39 4.37; N16 -0.93 3.58 1.97; C17 -0.45 4.70 2.82; H18 -0.04 4.25 3.74; C19 0.73 5.45 2.18; H20 0.05 6.47 1.36; H21 1.11 6.22 2.87; H22 1.58 4.73 2.07; C23 -1.59 5.63 3.25; H24 -1.22 6.39 3.96; H25 -2.40 5.07 3.74; H26 -2.02 6.17 2.39; Al(s) -0.84 -0.50 0.12; Al(s) -2.76 1.56 0.10; Al(s) -0.82 3.60 0.03; Al(s) 1.11 5.70 0.01; Al(s) -0.86 7.66 0.04"}}, "notes": ["Whatever has over nine atoms other than H is in a wider cell than the rest. Each energy is taken against its own cell's clean slab.", "No barrier was sought between the gas and its adsorbed state."], "run_times": ["a search for a fragment's poses with the learned potential PET-MAD (152 atoms): 1,092 s on 16 vCPUs (Intel Xeon).", "a search for a step's saddles with the learned potential PET-MAD (152 atoms): 2,764 s on 16 vCPUs (Intel Xeon).", "rev-vdW-DF2 search for a saddle and its ends in our DFT code, with the learned potential PET-MAD choosing the steps (152 atoms): 1,460 s on 16 vCPUs (AMD EPYC).", "rev-vdW-DF2 relaxation of a slab in our DFT code (126 atoms): 69 s on 16 vCPUs (Intel Xeon).", "rev-vdW-DF2 single point on a slab in our DFT code, with a search for lower electronic states, 3 runs (126 to 152 atoms): 41 to 895 s each on 16 vCPUs (AMD EPYC).", "r²SCAN+rVV10 single point on a slab in our DFT code, with a search for lower electronic states, 2 runs (126 to 152 atoms): 311 to 1,214 s each on 16 vCPUs (Intel Xeon).", "optB88-vdW single point on a slab in our DFT code, with a search for lower electronic states, 2 runs (126 to 152 atoms): 96 to 259 s each on 16 vCPUs (AMD EPYC, Intel Xeon).", "RPBE single point on a slab in our DFT code, with a search for lower electronic states, 2 runs (126 to 152 atoms): 81 to 196 s each on 16 vCPUs (AMD EPYC, Intel Xeon).", "searches for saddles and their ends with a learned potential, and not DFT (152 atoms): 10 s on one shared H100.", "rev-vdW-DF2 force constants of an adsorbate by finite differences in our DFT code, 5 runs (152 atoms): 787 to 2,308 s each on 16 vCPUs (AMD EPYC, Intel Xeon)."]}